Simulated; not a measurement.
{"formula": "Sr2ZnBiN", "space_group": "P4/mmm", "property": "relaxed structure and formation energy", "method": {"name": "r²SCAN", "program": "dft", "known_error": "On compounds other than oxides and halides in our tests, it missed measured formation enthalpies by 0.06 eV per atom and volumes by 1.6% on average. Its competing phases and elements may have used any of our builds. Put on one zero, their energies agreed within 0.13 meV per atom in nine of ten, but about one magnetic run in fifty ended in another state."}, "notes": ["A learned potential took the relaxation's first steps, and DFT finished it. No distortion of lower symmetry was looked for, except any that an order of spins or orbitals brings, so the crystal may be unstable against one.", "The values with spin–orbit coupling rest on a further run, with no atom moved. All the others leave it out.", "The hull is built from a list of measured and predicted phases of these elements, in the same method. Most of those were relaxed by a learned potential and then loosely by DFT, which in a few left the potential's cell as it was.", "Without spin–orbit coupling, which lowers free atoms of Tl, Pb, Bi and Po, the cohesive energy is too high.", "The states at the Fermi level are averaged over about 0.1 eV.", "The formation energy is relative to fcc Sr (ferromagnetic in r²SCAN, unlike the real metal; the moments lower that metal by about 8 meV per Sr atom), hcp Zn, rhombohedral Bi and N₂ molecules."], "structure": {"cell": {"a": 5.501, "c": 3.998}, "sites": [["Sr", "2e", 0, 0.5, 0.5], ["Zn", "1a", 0, 0, 0], ["Bi", "1c", 0.5, 0.5, 0], ["N", "1b", 0, 0, 0.5]], "relaxed_in": "r²SCAN", "before_relaxation": {"source": "a calculated one from the Alexandria database", "space_group": "P4/mmm", "cell": {"a": 5.556, "c": 4.031}, "sites": [["Sr", "2e", 0, 0.5, 0.5], ["Zn", "1a", 0, 0, 0], ["Bi", "1c", 0.5, 0.5, 0], ["N", "1b", 0, 0, 0.5]]}}, "values": {"formation_energy_eV_per_atom": -0.711, "energy_above_hull_meV_per_atom": 120, "cohesive_energy_eV_per_atom": 3.14, "band_gap_eV": 0.0, "states_at_fermi_level_per_eV_per_atom": 0.16, "unenhanced_sommerfeld_coefficient_mJ_per_K2_per_mol_of_atoms": 0.37, "density_g_per_cm3": 6.36, "volume_Å3_per_atom": 24.2, "magnetic_order": "none", "formation_energy_with_spin_orbit_eV_per_atom": -0.713, "band_gap_with_spin_orbit_eV": 0.0, "states_at_fermi_level_with_spin_orbit_per_eV_per_atom": 0.11, "dimensions_of_bonding": 3, "is_polar": false, "nearest_neighbours_Å": {"Zn–N": 2.0, "Sr–N": 2.75, "Sr–Bi": 3.4}, "neighbours": {"Sr": "2 N at 2.75 Å (180° apart), 4 Zn at 3.40 Å and 4 Bi at 3.40 Å", "Zn": "2 N at 2.00 Å (180° apart) and 8 Sr at 3.40 Å", "Bi": "8 Sr at 3.40 Å", "N": "2 Zn at 2.00 Å (180° apart) and 4 Sr at 2.75 Å [NZn₂Sr₄ octahedron]"}, "shortest_distances_of_other_pairs_Å": {"Sr–Sr": 3.89, "Zn–Bi": 3.89, "Zn–Zn": 4.0, "Bi–Bi": 4.0}, "lowest_mixture_of_other_formulas": [{"formula": "Sr2ZnBi2", "space_group": "Ibam", "share_of_atoms": 0.5, "formation_energy_eV_per_atom": -0.863, "structure_is_by_analogy": true}, {"formula": "Sr2ZnN2", "space_group": "I4/mmm", "share_of_atoms": 0.5, "formation_energy_eV_per_atom": -0.725, "structure_is_from": "the Materials Project"}], "energy_above_that_mixture_meV_per_atom": 82}, "notes_on_the_results": {"notes": ["The crystal lies 120 meV per atom above another structure of this formula, one built by analogy with a form of Sr₂ZnAsN, in space group P2_1/m. That structure has a formation energy of −0.832 eV per atom and 25.9 Å³ per atom, and is listed with 10 atoms in its primitive cell. On its own mesh of k-points, that structure's gap is 0.6 eV in r²SCAN (a full calculation, which looks between those k-points, may find it up to 1 eV narrower, or closed).", "No moments survive from a start with parallel spins.", "Its electrons could fill whole bands, but these overlap the next by at least 0.77 eV."]}, "run_times": {"relaxation_and_ground_state": ["The learned potential PET-MAD, first guess at the structure, which DFT may not use (5 atoms): 15 s on 4 vCPUs (AMD EPYC).", "r²SCAN single point, 4 runs (5 atoms): from 7 s (72 k-points, spin-polarised) to 17 s (784 k-points) on 4 vCPUs (Intel Xeon), summing to 44 s.", "r²SCAN relaxation, 2 runs (5 atoms, 5 steps): 13 s (300 k-points) and 14 s (144 k-points) on 4 vCPUs (Intel Xeon).", "r²SCAN single point with band energies (5 atoms, 350 k-points, bands at 181 k-points): 15 s on 4 vCPUs (Intel Xeon).", "r²SCAN single point with density of states (5 atoms, 250 k-points, 2,000-point k-mesh for the density of states): 17 s on 4 vCPUs (Intel Xeon).", "r²SCAN+SOC single point with density of states (5 atoms, 250 k-points, 2,000-point k-mesh for the density of states): 22 s on 16 vCPUs (Intel Xeon).", "Together these used 14 vCPU-minutes."]}}